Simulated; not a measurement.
{"formula": "Ba2NH", "space_group": "R-3m", "property": "point defect", "of": {"defect": "interstitial H"}, "method": {"name": "HSE06 supercell at one k-point, with the atoms held where r²SCAN left them after a search in PBEsol, and corrected for its size", "program": "VASP 6.6.1, with our DFT code for the band gap and the permittivities, and pydefect 0.10.1 for the correction", "known_error": "Hydrogen's levels were 0.09 eV from measured ones on average in eight semiconductors."}, "notes": ["Charges from +1 to −1 were calculated, in a supercell of 48 atoms whose images lie 10.8 Å apart. There, at one mean-value k-point, away from Γ, VASP relaxed twelve defect structures with PBEsol, and then, with r²SCAN, the best at each charge that the defect held. A relaxation stops, often at its first step in the second functional, once it is predicted to gain under 4 meV more in the first or 8 meV in the second, and that gain is counted. One that runs out of steps may have up to 50 meV left. The size correction (after Kumagai and Oba) uses a static permittivity of 15 to 105 by axis.", "Only its likeliest places were calculated, so a lower one may have been missed. Only the nearest neighbours are listed, so longer bonds may be left out.", "The remaining notes are on the crystal's structure and ground state.", "A real form can lie above another if it is made at high pressure or temperature. DFT can also misrank two forms, as r²SCAN puts rutile above anatase, and hcp Co above bcc.", "The gap in r²SCAN is typically 20 to 30% too narrow, by our tests."], "structure": {"cell": {"a": 4.008, "c": 20.714}, "sites": [["Ba", "6c", 0, 0, 0.2609], ["N", "3a", 0, 0, 0], ["H", "3b", 0, 0, 0.5]], "relaxed_in": "r²SCAN", "starting_structure": "a measured one from the Crystallography Open Database"}, "values": {"host_band_gap_eV": 1.98, "stable_charges": [1, -1], "transition_levels": [{"charges": "+1/-1", "above_valence_band_eV": 1.72, "below_conduction_band_eV": 0.26}]}, "ground_state": {"method": "r²SCAN", "program": "our DFT code", "energy_above_hull_meV_per_atom": 13, "magnetic_order": "none"}, "notes_on_the_results": {"notes": ["VASP then ran HSE06 on two of the defect's structures and on the perfect cell, with the atoms held. Those are the states that were stable in r²SCAN or might become so, and the hybrid hasn't tested any other charge. The valence-band top is the perfect cell's highest level, moved by r²SCAN's step from its k-point to the true top, and the gap of 2.0 eV is HSE06's by our DFT code.", "As the Fermi level rises through the gap, the defect's charge goes from +1 to −1. (+1/−1) lies 1.72 eV above the valence-band top and 0.26 eV below the conduction-band bottom. It takes more than one electron at once (negative U), and there the charge 0 lies 0.25 eV higher by a hydrogen-like estimate.", "Counting from the valence-band top, the study from r²SCAN's energies, in the same gap, has (+1/−1) at 1.68 eV.", "At a charge of −1, it has 4 Ba at 2.54 Å, 3 H at 2.71 Å and 1 N at 2.98 Å. At a charge of +1, it has 1 N at 1.04 Å.", "The remaining notes are on the crystal's structure and ground state.", "The crystal lies 13 meV per atom above another structure of this formula, one from OQMD in space group P-3m1."]}, "run_times": {"this_property": ["Our DFT code, r²SCAN single point, 2 runs (4 atoms): 6 s (108 k-points) and 7 s (400 k-points) on 4 vCPUs (AMD EPYC).", "Our DFT code, HSE06 single point with band energies (4 atoms, 196 k-points, bands at 5 k-points): 43 s on 16 vCPUs (AMD EPYC).", "Our DFT code, r²SCAN single point with band energies (4 atoms, 196 k-points, bands at 4 k-points): 6 s on 4 vCPUs (AMD EPYC).", "Our DFT code, r²SCAN DFPT Γ-point phonons, permittivity and Born charges with their ground state (4 atoms, 196 k-points, further k-points of its own for the field's response): 27 s on 4 vCPUs (AMD EPYC).", "Our DFT code, r²SCAN DFPT Γ-point phonons with their ground state (4 atoms, 784 k-points): 12 s on 16 vCPUs (AMD EPYC).", "pydefect, finite-size charge corrections, 14 runs: 2 to 3 s each on 4 vCPUs (AMD EPYC), summing to 31 s.", "Its runs, timed or not, include those on the perfect crystal, and the semilocal search for the defect's structures."]}}